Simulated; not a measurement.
{"formula": "Sr3Ga2N4", "space_group": "Pnna", "property": "Seebeck coefficient against doping and temperature", "of": {"carriers": "electrons"}, "method": {"name": "Boltzmann equation at a constant relaxation time, on r²SCAN's bands with spin–orbit coupling", "program": "The DFT code and BoltzTraP2 26.3.1", "known_error": "In our only tests with gaps over 1 eV in r²SCAN, on three oxides and TiCoSb, whose gaps reach 2.2 eV, it fell short of all 14 measured coefficients, typically by a third. Our checks add no k-points between the lines that a note describes, so a value can occasionally be off by several times what they show, above all where many bands cross near an edge, as in a supercell."}, "notes": ["Each mass is that of one parabolic band with as many electrons and the same conductivity or Seebeck coefficient.", "The values without an axis are for grains of all orientations side by side.", "While one sign of carrier conducts, the coefficient depends on how the relaxation time changes with energy, and not on its length. The second set of values has scattering in proportion to the density of states, which in doped crystals missed measurements by more, nearly always falling short, and sometimes had the wrong sign.", "The highest power factor is sought among the dopings of 10¹⁷ to 10²¹ per cm³ that give the coefficient the carriers' own sign, and leave the Fermi level within 0.5 eV of the gap.", "Doping only moves the Fermi level in the static crystal's bands, which is crude at 10²¹ per cm³. Phonon drag and polarons are left out, and whether the crystal can be so doped or so heated isn't calculated.", "The remaining notes are on the crystal's structure and ground state.", "The gap in r²SCAN is typically 20 to 30% too narrow, by our tests."], "caution": "The crystal's structure or ground state is in some doubt; see the notes after the results.", "values": {"net_doping_per_cm3": [1e+18, 1e+19, 1e+20, 1e+21], "seebeck_coefficient_microvolt_per_K": {"300 K": [-330, -149, -41, null], "600 K": [-421, -229, -80, null], "900 K": [-476, -281, -114, null]}, "seebeck_coefficient_with_scattering_by_density_of_states_microvolt_per_K": {"300 K": [-284, null, -20, null], "600 K": [-370, -180, -43, null], "900 K": [-420, -227, -67, null]}, "seebeck_coefficient_by_axis_microvolt_per_K": {"a": {"300 K": [null, -149, -41, null], "600 K": [-421, -229, -80, null], "900 K": [-476, -281, -114, null]}, "b": {"300 K": [-330, -149, -41, null], "600 K": [-422, -230, -81, null], "900 K": [-477, -283, -116, null]}, "c": {"300 K": [-330, -149, -41, null], "600 K": [-420, -229, -79, null], "900 K": [-474, -280, -112, null]}}, "conductivity_over_relaxation_time_1e18_per_ohm_m_s": {"300 K": [0.098, 0.96, 8.3, null], "600 K": [0.093, 0.91, 8.1, null], "900 K": [0.088, 0.86, 7.8, null]}, "conductivity_over_relaxation_time_by_axis_1e18_per_ohm_m_s": {"a": {"300 K": [null, 0.84, 7.2, null], "600 K": [0.081, 0.8, 7.1, null], "900 K": [0.077, 0.76, 6.8, null]}, "b": {"300 K": [0.11, 1.1, 9.2, null], "600 K": [0.1, 1.0, 9.0, null], "900 K": [0.097, 0.96, 8.7, null]}, "c": {"300 K": [0.1, 0.98, 8.4, null], "600 K": [0.095, 0.93, 8.2, null], "900 K": [0.089, 0.88, 7.9, null]}}, "fermi_level_above_the_conduction_band_bottom_eV": {"300 K": [-0.03, 0.05, 0.25, null], "600 K": [-0.12, 0.01, 0.24, null], "900 K": [-0.24, -0.05, 0.23, null]}, "conductivity_mass_in_electron_masses": {"300 K": [0.29, 0.29, 0.34, null], "600 K": [0.3, 0.31, 0.35, null], "900 K": [0.32, 0.33, 0.36, null]}, "seebeck_mass_in_electron_masses": {"300 K": [0.28, 0.28, 0.3, null], "600 K": [0.28, 0.29, 0.3, null], "900 K": [0.29, 0.29, 0.3, null]}, "highest_power_factor_over_relaxation_time_1e10_W_per_m_K2_s": {"300 K": 2.1, "600 K": 5.9, "900 K": 10}, "doping_at_that_power_factor_per_cm3": {"300 K": 1e+19, "600 K": 4e+19, "900 K": 7e+19}, "seebeck_coefficient_at_that_power_factor_microvolt_per_K": {"300 K": -136, "600 K": -135, "900 K": -138}, "gap_of_these_bands_eV": 2.15}, "structure": {"cell": {"a": 5.943, "b": 10.257, "c": 9.535}, "sites": [["Sr", "4c", 0.25, 0, 0.0959], ["Sr", "8e", 0.1093, 0.1545, 0.4126], ["Ga", "4c", 0.25, 0, 0.7704], ["Ga", "4d", 0.6612, 0.25, 0.25], ["N", "8e", 0.0079, 0.0955, 0.6684], ["N", "8e", 0.1254, 0.6469, 0.6245]], "relaxed_in": "r²SCAN", "starting_structure": "a measured one from the Crystallography Open Database"}, "ground_state": {"method": "r²SCAN", "program": "dft", "energy_above_hull_meV_per_atom": 0, "magnetic_order": "none"}, "notes_on_the_results": {"notes": ["The bands have a gap of 2.15 eV, against a gap of 2.15 eV without spin–orbit coupling.", "Within 0.3 eV of their bottom, the conduction bands have minima at Γ (one valley).", "The sums count the calculated bands' states within 1.2 eV of the band edges, with BoltzTraP2's limit on the Fermi function's argument (fd._FD_XMAX) set to 60. For the second set, our script finds the mean squared velocity at each energy in bins of 0.005 meV, on up to eight randomly shifted k-meshes.", "BoltzTraP2 interpolated the bands from 274 k-points that symmetry leaves distinct, and misses further points near the edges by about 2 meV. The crystal's lattice planes lie up to 10.3 Å apart, so each k-point near a band edge was put on a line of 12 across the zone, at right angles to those planes. As a check, the sums were repeated with lines of half as many, and with a Fourier series that is smoother from one line to the next, each time with other random shifts. That changes the given tables of Seebeck coefficients and conductivities by 4% or less, with a coefficient's size taken as at least 86 μV/K and at most 500. Any that it changes by over 5%, or doesn't give, is null, as is an axis's coefficient wherever its conductivity is. So is any mass or power factor that rests on one, or itself changes by over 10%, or whose best doping isn't settled.", "A Seebeck coefficient is also null where the Fermi level would lie over 0.5 eV beyond the gap, which wasn't calculated.", "The remaining notes are on the crystal's structure and ground state.", "Learned potentials relaxed some other structures of this formula and put them higher, and DFT didn't calculate them, so one may still be lower."]}, "run_times": {"this_property": ["r²SCAN+SOC single point with band energies, 4 runs (36 atoms, 16 k-points): from 68 s (bands at 20 k-points) to 8.3 min (bands at 88 k-points) on 16 vCPUs, summing to 16 min.", "r²SCAN+SOC single point with band energies (36 atoms, 16 k-points, bands at 87 k-points): 7 s on one H100 GPU.", "BoltzTraP2, band interpolation and Boltzmann transport, 3 runs (36 atoms, 24 bands): from 17 s (188 irreducible k-points) to 19 s (274 irreducible k-points) on 4 vCPUs (Intel Xeon), summing to 55 s.", "BoltzTraP2, band interpolation and search for valleys (36 atoms, 24 bands, 104 irreducible k-points): 5 s on 4 vCPUs (AMD EPYC).", "Together these used 4.4 vCPU-hours and 7 s of an H100."]}}